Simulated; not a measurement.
{"guest": "Ga", "face": "ZrSi₂(021)", "about": "Ga in place of Si, from the face inwards. That bears on whether it gathers at the face of a growing film of ZrSi2, or is buried in it. The face was cut from the crystal with a = 3.70, b = 14.79, c = 3.67 Å, with Si outermost.", "method": "Plane-wave PAW DFT in VASP 6.6.1, with its usual datasets at 450 eV. rev-vdW-DF2 made the structures, from the proposals of the learned potential PET-MAD. RPBE, BEEF-vdW and r²SCAN+rVV10 are single points on those, with all lengths scaled to each one's own lattice. The face is an ideal one, in a small cell with no other defect, and energies are electronic unless they say otherwise. The slab is Zr16Si32, 12.2 Å thick with its lowest 16 atoms held, in a cell of 0.61 nm² by 25.7 Å. Its k-mesh is 3×3 for structures and 4×5 shifted for energies, which are extrapolated from a Gaussian smearing of 0.2 eV, and have a dipole correction. The slab's runs have no spin, and each state was tested for a magnet from one start in rev-vdW-DF2. Against rev-vdW-DF2's, lengths are +0.7% in RPBE, +0.0% in BEEF-vdW, -0.2% in r²SCAN+rVV10. The guest is counted from GaH3 less 3/2 H2, in the gas, and the atom that it replaces from solid Si, which needn't be in equilibrium with this compound.", "search": "One Si atom was replaced in each of 4 of its planes, which belong to 2 unlike sublattices. Energies are compared within each. At each site, PET-MAD relaxed 32 starts up to 1.5 Å off the site, and DFT the lowest one or two that stayed within 2.4 Å of it and left the other atoms on theirs. Any structure in which whole planes of the film had slid was set aside, even if lower, since these values are for the unfaulted film. The guest may be lower between the atoms, on top of the face, or where a neighbour has filled the site, none of which is sought here, and nor is any barrier.", "known_errors": ["Our check against measurements, mostly quoted ones, had only lone atoms in pure metals, with no halogen and only two on a lattice site. It added the interstitials' zero-point energies. For the deepest H's energy against the enthalpy of solution in the bulk, in 14 cases (H), rev-vdW-DF2 was off by a mean 0.11 eV (24% of their mean size), and by 21% in the changes between them, which met our mark. The first figure is 42% in RPBE, 52% in BEEF-vdW and 23% in r²SCAN+rVV10. For the face's state against the deepest, beside the enthalpy of segregation, in 15 cases (C, S, Si and H), rev-vdW-DF2 was off by a mean 0.29 eV (23% of their mean size), and by 56% in the changes between them, which missed our mark. The first figure is 25% in RPBE, 25% in BEEF-vdW and 30% in r²SCAN+rVV10. Those on a lattice site were off by 0.70 eV (50%) and 0.75 eV (79%), against measurements that we had marked beforehand as weak.", "In random samples, the differences between a case's states and tops moved by a mean 0.01 eV (1% of their mean size) and at most 0.10 eV, in 174 cases, with two more k-points each way in rev-vdW-DF2. Lone atoms' formation energies then moved by a mean 0.01 eV (1% of their mean size) and at most 0.14 eV, in 171 cases. The Bader charges' grid wasn't tested.", "Our DFT code, a second code with its own datasets, differed on the energies between states and tops by a mean 0.02 eV (1% of their mean size) and at most 0.14 eV, in 122 cases, and in r²SCAN+rVV10 by a mean 0.02 eV (1% of their mean size) and at most 0.15 eV, in 122 cases. It didn't repeat the formation energies.", "On lattice sites, a larger slab moved those differences in rev-vdW-DF2 by a mean 0.11 eV (13% of their mean size) and at most 0.53 eV, in 18 cases, and the formation energies by a mean 0.09 eV (5% of their mean size) and at most 0.59 eV, in 20 cases.", "Between the atoms, a larger slab moved those differences in rev-vdW-DF2 by a mean 0.08 eV (4% of their mean size) and at most 0.37 eV, in 9 cases, and the formation energies by a mean 0.05 eV (4% of their mean size) and at most 0.20 eV, in 9 cases.", "With three times the starts, on the same potential, 1 of 119 states and 1 of 15 tops were new or over 0.05 eV lower."], "sites": [{"site_under_the_outermost_atoms_Å": 0.0, "sublattice": "A", "the_guest_lies": "in the site", "formation_energy_eV": {"rev-vdW-DF2": -1.39, "RPBE": -1.05, "BEEF-vdW": -1.31, "r²SCAN+rVV10": -1.36, "range": "0.34 eV, 27% of their mean size", "signs": "agree"}, "energy_over_that_at_5.6_Å_eV": {"rev-vdW-DF2": -0.16, "RPBE": -0.2, "BEEF-vdW": -0.29, "r²SCAN+rVV10": -0.01, "range": "0.28 eV, 170% of their mean size", "signs": "too near zero to tell"}, "in_rev-vdW-DF2": {"move_off_the_site_Å": 0.26, "height_over_the_clean_face's_outermost_atoms_Å": 0.26, "nearest_neighbours_Å": {"Si": [2.52], "Zr": [2.89, 2.89, 3.04, 3.05]}, "bader_charge_e": -0.36, "largest_move_of_a_film_atom_Å": 0.08, "it_and_its_neighbours_Å": "Ga 0.00 0.00 0.26; Si -0.14 -0.03 -2.26; Zr -2.13 1.43 -1.07; Zr -1.30 -2.21 -1.08; Zr 1.36 2.23 -1.31; Zr 2.18 -1.44 -1.32"}}, {"site_under_the_outermost_atoms_Å": 0.4, "sublattice": "B", "the_guest_lies": "in the site", "formation_energy_eV": {"rev-vdW-DF2": -1.41, "RPBE": -1.08, "BEEF-vdW": -1.33, "r²SCAN+rVV10": -1.41, "range": "0.33 eV, 25% of their mean size", "signs": "agree"}, "energy_over_that_at_5.3_Å_eV": {"rev-vdW-DF2": -0.17, "RPBE": -0.18, "BEEF-vdW": -0.25, "r²SCAN+rVV10": -0.07, "range": "0.18 eV, 107% of their mean size", "signs": "agree"}, "in_rev-vdW-DF2": {"move_off_the_site_Å": 0.12, "height_over_the_clean_face's_outermost_atoms_Å": -0.29, "nearest_neighbours_Å": {"Si": [2.61, 2.62], "Zr": [2.84, 2.97, 2.97]}, "bader_charge_e": -0.26, "largest_move_of_a_film_atom_Å": 0.05, "it_and_its_neighbours_Å": "Ga 0.00 0.00 -0.29; Si 0.34 2.00 -1.94; Si 1.15 -1.67 -1.95; Zr 2.67 0.59 -1.09; Zr -1.59 -2.29 -1.30; Zr -2.42 1.40 -1.30"}}, {"site_under_the_outermost_atoms_Å": 5.3, "sublattice": "B", "the_guest_lies": "in the site", "formation_energy_eV": {"rev-vdW-DF2": -1.24, "RPBE": -0.9, "BEEF-vdW": -1.08, "r²SCAN+rVV10": -1.35, "range": "0.45 eV, 39% of their mean size", "signs": "agree"}, "in_rev-vdW-DF2": {"move_off_the_site_Å": 0.01, "height_over_the_clean_face's_outermost_atoms_Å": -5.28, "nearest_neighbours_Å": {"Si": [2.62, 2.62, 2.63, 2.64], "Zr": [2.85, 2.87, 2.88, 2.88]}, "bader_charge_e": -0.28, "largest_move_of_a_film_atom_Å": 0.06, "it_and_its_neighbours_Å": "Ga 0.00 0.00 -5.28; Si -1.21 1.64 -3.64; Si -0.39 -2.00 -3.64; Si 0.41 2.00 -6.95; Si 1.23 -1.63 -6.95; Zr -2.70 -0.60 -4.60; Zr -1.07 -0.24 -7.93; Zr 1.49 2.26 -4.31; Zr 2.31 -1.41 -4.31"}}, {"site_under_the_outermost_atoms_Å": 5.6, "sublattice": "A", "the_guest_lies": "in the site", "formation_energy_eV": {"rev-vdW-DF2": -1.23, "RPBE": -0.85, "BEEF-vdW": -1.03, "r²SCAN+rVV10": -1.35, "range": "0.50 eV, 45% of their mean size", "signs": "agree"}, "in_rev-vdW-DF2": {"move_off_the_site_Å": 0.12, "height_over_the_clean_face's_outermost_atoms_Å": -5.63, "nearest_neighbours_Å": {"Si": [2.46, 2.5], "Zr": [2.73, 2.73, 2.74, 2.74]}, "bader_charge_e": -0.6, "largest_move_of_a_film_atom_Å": 0.07, "it_and_its_neighbours_Å": "Ga 0.00 0.00 -5.63; Si 2.21 0.49 -6.60; Si 0.69 0.15 -3.24; Zr -1.01 -2.15 -4.29; Zr -1.83 1.51 -4.29; Zr -0.20 1.87 -7.62; Zr 0.62 -1.78 -7.62"}}], "run_times": ["rev-vdW-DF2 single points on a crystal at several volumes in VASP, 2 runs (2 to 6 atoms): 395 to 877 s each on 16 vCPUs (AMD EPYC).", "RPBE single points on a crystal at several volumes in VASP, 2 runs (2 to 6 atoms): 23 to 248 s each on 16 vCPUs (AMD EPYC, Intel Xeon).", "BEEF-vdW single points on a crystal at several volumes in VASP, 2 runs (2 to 6 atoms): 395 to 932 s each on 16 vCPUs (AMD EPYC, Intel Xeon).", "r²SCAN+rVV10 single points on a crystal at several volumes in VASP, 2 runs (2 to 6 atoms): 367 to 2,069 s each on 16 vCPUs (AMD EPYC).", "a search with the learned potential PET-MAD, 5 runs (48 atoms): 22 to 41 s each on 16 vCPUs (AMD EPYC, Intel Xeon).", "rev-vdW-DF2 relaxation of a slab in VASP, with the learned potential PET-MAD choosing the steps, 7 runs (48 atoms): 374 to 1,900 s each on 16 vCPUs (AMD EPYC, Intel Xeon).", "rev-vdW-DF2 single point on a slab in VASP, with Bader's charges by critic2, 6 runs (48 atoms): 431 to 2,441 s each on 16 vCPUs (AMD EPYC, Intel Xeon).", "RPBE, BEEF-vdW and r²SCAN+rVV10 single points on a slab in VASP, 5 runs (48 atoms): 2,679 to 4,193 s each on 16 vCPUs (AMD EPYC, Intel Xeon).", "rev-vdW-DF2 test for spin in VASP, 5 runs (48 atoms): 939 to 5,319 s each on 16 vCPUs (AMD EPYC, Intel Xeon).", "rev-vdW-DF2 relaxation of a molecule, and its single points in four functionals, in VASP, 2 runs (2 to 4 atoms): 132 to 321 s each on 16 vCPUs (AMD EPYC)."]}